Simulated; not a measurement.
{"formula": "Cu10Fe2Sb4S13", "space_group": "I-42m", "property": "refractive index and optical absorption", "method": {"name": "r²SCAN by independent particles, moved to HSE06's gap, without excitons, local fields, phonons or spin–orbit coupling", "program": "dft", "known_error": "We have no test on magnets, and in our tests on 54 other crystals with direct gaps over 1.2 eV, it missed the refractive index measured below the gap by 3% on average."}, "notes": ["Spin–orbit coupling, which is left out, may change the gap and this spectrum.", "HSE06 can open a false gap in a magnetic chalcogenide, pnictide or intermetallic compound of V, Cr, Fe, Co or Ni that is really a metal, or make a real gap far too wide: in one of our tests three times the measured one.", "The onsets share the error of HSE06's gap. In our tests on 44 magnetic insulators of 3d metals, HSE06 missed the measured gap, mostly an edge of absorption, by 0.7 eV on average, and was usually too wide.", "The remaining notes are on the crystal's structure and ground state.", "r²SCAN can choose the wrong magnetic order, or give one to a crystal that really has none."], "caution": "Some of these results are doubtful; see the notes after them.", "structure": {"cell": {"a": 10.362, "c": 10.294}, "sites": [["Cu", "4d", 0, 0.5, 0.25], ["Cu", "8f", 0.2225, 0, 0], ["Cu", "8g", 0.252, 0, 0.5], ["Fe", "4e", 0, 0, 0.2263], ["Sb", "8i", 0.2277, 0.2277, 0.2326], ["S", "2a", 0, 0, 0], ["S", "8i", 0.1164, 0.1164, 0.6323], ["S", "16j", 0.1156, 0.3644, 0.8839]], "relaxed_in": "r²SCAN", "starting_structure": "a calculated one from the Materials Project"}, "values": {"refractive_index_at_long_wavelengths": 3.35, "electronic_permittivity": 11.2, "refractive_index_at_589_nm": 3.94, "refractive_index_at_589_nm_by_polarisation": {"across c": 4.03, "along c": 3.8}, "birefringence_at_long_wavelengths": 0.15, "birefringence_at_589_nm": 0.225, "abbe_number": null, "onset_of_direct_absorption_at_1_per_μm_eV": 1.49, "onset_above_band_gap_eV": 0.09, "onset_of_direct_absorption_at_10_per_μm_eV": 1.54, "direct_absorption_at_589_nm_per_μm": 35, "efficiency_of_an_ideal_solar_cell_0.5_μm_thick_by_direct_absorption_percent": 29.7}, "ground_state": {"method": "r²SCAN", "program": "dft", "energy_above_hull_meV_per_atom": 71, "magnetic_order": "antiferromagnetic"}, "notes_on_the_results": {"notes": ["Every transition is moved up by 1.03 eV, which makes the least direct gap 1.49 eV, as in HSE06. The band gap in HSE06 is 1.41 eV, and without phonons nothing is absorbed between the two.", "The transition across r²SCAN's least direct gap is forbidden or nearly so: its Kane energy 2|p|²/m is under 0.01 eV. The first transition at that point whose mean Kane energy is 1 eV or more lies 1.97 eV higher. But absorption is strong just above that gap, so the transition across the least direct gap doesn't describe the edge.", "The polarisations' onsets lie close together: their spread, from where one reaches 1 per μm to where all do, is 0.01 eV.", "Up to 8 eV, the mean ε₂, smoothed by 0.1 eV, has peaks of 11 at 1.7 eV, 9.5 at 2.1 eV and 10 at 4.1 eV.", "Light of 589 nm lies above the direct gap, so the index there is the real part of a complex one, which we haven't tested and which can change fast with the wavelength. The mean index rises by 0.0048 from 656 to 486 nm, for an Abbe number of 605.2, which doesn't count, since the crystal absorbs at or near those wavelengths.", "Sunlight (AM1.5G) offers 32.7 mA/cm² above the band gap of 1.41 eV, of which a film 500 nm thick on a mirror, with no reflection at its front, absorbs 29.2 by direct transitions. With only the radiative loss of a perfect absorber with that gap, a film's efficiency would be 29.7%. That is as uncertain as the absorption near the edge.", "The shift exceeds the gap that it corrects, so the strength of the absorption near the edge is uncertain. Where that absorption is strong, the index is uncertain too, even at long wavelengths. In a magnet one shift for all transitions is crude, and those within an ion's own shell, which colour many such crystals, are missing. If p, d or f levels of Sb form a band edge, spin–orbit coupling mixes them, which can brighten a weak or forbidden transition, though not one that parity forbids.", "The remaining notes are on the crystal's structure and ground state.", "Without a U, the gap in r²SCAN of a compound with moments on an open d shell can be several times too narrow."]}, "run_times": {"this_property": ["HSE06 single point with band energies (58 atoms, 4 k-points, bands at 3 k-points, spin-polarised): 5.2 min on 32 vCPUs (Intel Xeon).", "r²SCAN single point with independent-particle optics (58 atoms, 36 k-points, 594 bands, k·p interpolation between the k-points, spin-polarised): 6.0 min on 16 vCPUs (AMD EPYC).", "r²SCAN single point with independent-particle optics (58 atoms, 36 k-points, 1 k-point for the optics, 89 empty bands, spin-polarised): 4.3 min on 16 vCPUs (AMD EPYC).", "Together these used 5.6 vCPU-hours."]}}